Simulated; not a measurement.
{"formula": "AgAl(SeO4)2", "space_group": "C2/m", "property": "refractive index and optical absorption", "method": {"name": "r²SCAN by independent particles, moved to HSE06's gap, without excitons, local fields, phonons or spin–orbit coupling", "program": "dft", "known_error": "In our tests on 54 crystals with direct gaps over 1.2 eV, it missed the refractive index measured below the gap by 3% on average, while Abbe numbers were about a quarter too high, and absorption near the edge was often only half the measured."}, "notes": ["The onsets share the error of HSE06's gap. In our tests on 80 compounds of Cu or Ag, HSE06 missed the measured gap by 0.35 eV on average, and was usually too narrow.", "The remaining notes are on the crystal's structure and ground state.", "r²SCAN puts Cu's and Ag's filled d levels too high, so such a compound's gap is typically 0.8 to 1.5 eV too narrow, and can close."], "caution": "Some of these results are doubtful; see the notes after them.", "structure": {"cell": {"a": 8.101, "b": 5.314, "c": 7.237, "beta": 87.74}, "sites": [["Ag", "2a", 0, 0, 0], ["Al", "2c", 0, 0, 0.5], ["Se", "4i", 0.3627, 0, 0.2863], ["O", "4i", 0.2276, 0, 0.4617], ["O", "4i", 0.2903, 0, 0.0822], ["O", "8j", 0.0172, 0.2488, 0.6905]], "relaxed_in": "r²SCAN", "starting_structure": "a calculated one, made by putting other elements into a structure from the Materials Project or the Crystallography Open Database and relaxing it with the learned potential PET-OMat"}, "values": {"refractive_index_at_long_wavelengths": 1.76, "electronic_permittivity": 3.11, "refractive_index_at_589_nm": 1.79, "refractive_index_at_589_nm_by_polarisation": {"along b": 1.76, "at 24° from a": 1.77, "at 21° from c": 1.82}, "birefringence_at_long_wavelengths": 0.053, "birefringence_at_589_nm": 0.056, "abbe_number": 47, "onset_of_direct_absorption_at_1_per_μm_eV": 4.69, "onset_above_band_gap_eV": 0.87, "onset_of_direct_absorption_at_10_per_μm_eV": 5.59, "direct_absorption_at_589_nm_per_μm": 0, "efficiency_of_an_ideal_solar_cell_0.5_μm_thick_by_direct_absorption_percent": 0.0}, "ground_state": {"method": "r²SCAN", "program": "dft", "energy_above_hull_meV_per_atom": 0, "magnetic_order": "none"}, "notes_on_the_results": {"notes": ["Every transition is moved up by 1.46 eV, which makes the least direct gap 4.01 eV, as in HSE06. The band gap in HSE06 is 3.82 eV, and without phonons nothing is absorbed between the two.", "The transition across r²SCAN's least direct gap, at Γ, is forbidden or nearly so: its Kane energy 2|p|²/m is under 0.01 eV. The first transition at that point whose mean Kane energy is 1 eV or more lies 2.16 eV higher.", "Direct absorption that is under 1 per μm, but can still matter in a thick piece, begins at the least direct gap of 4.01 eV.", "Some polarisation reaches 1 per μm at 4.50 eV, and at 4.90 eV all of them do, a spread of 0.40 eV. The first polarisation lies at 27° from a and the last along b, 90° apart.", "Up to 11 eV, the mean ε₂, smoothed, has peaks of 0.81 at 5.8 eV, 2.4 at 7.9 eV, 2.6 at 8.9 eV and 4.4 at 10.3 eV.", "Spin–orbit coupling, which is left out, narrows the band gap by 0.06 eV, and may move the onsets by as much."]}, "run_times": {"this_property": ["HSE06 single point with band energies (12 atoms, 64 k-points, bands at 3 k-points): 19 s on 16 vCPUs (AMD EPYC).", "r²SCAN single point with independent-particle optics, 2 runs (12 atoms, 120 k-points): 14 s (1 k-point for the optics, 19 empty bands) and 2.9 min (35 empty bands) on 4 vCPUs (AMD EPYC).", "Together these used 18 vCPU-minutes."]}}